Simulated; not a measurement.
{"formula": "Mg2Ir5GeB2", "space_group": "P4/mbm", "property": "plasma frequency and Fermi velocity", "method": {"name": "r²SCAN", "program": "The DFT code and BoltzTraP2 26.3.1", "known_error": "In our tests on 28 metals, its plasma frequencies missed the measured ones by 13% in the median and were mostly too high, most of all in the magnets Fe and FeSn, at 1.7 and 2.6 times the measured."}, "notes": ["BoltzTraP2 interpolated the bands from 1408 irreducible k-points. The sums over the Fermi surface are at 300 K, without spin–orbit coupling. The plasma frequency is Drude's, unscreened. All electrons are taken to have one mean free path λ, which isn't calculated. Correlations that make electrons heavier are left out."], "structure": {"cell": {"a": 9.407, "c": 2.92}, "sites": [["Mg", "4g", 0.175, 0.675, 0], ["Ir", "2c", 0, 0.5, 0.5], ["Ir", "8j", 0.0727, 0.213, 0.5], ["Ge", "2a", 0, 0, 0], ["B", "4g", 0.375, 0.875, 0]], "relaxed_in": "r²SCAN", "starting_structure": "a calculated one from the Materials Project"}, "values": {"plasma_frequency_eV": 3.84, "rms_fermi_velocity_1e5_m_per_s": 7.79, "resistivity_times_mean_free_path_1e-16_ohm_m2": 27.4, "lowest_plasma_frequency_eV": 3.12, "highest_plasma_frequency_eV": 4.98, "resistivity_times_mean_free_path_along_best_axis_1e-16_ohm_m2": 16.9, "resistivity_times_mean_free_path_along_worst_axis_1e-16_ohm_m2": 39.7}, "ground_state": {"method": "r²SCAN", "program": "dft", "energy_above_hull_meV_per_atom": 0, "magnetic_order": "none"}, "notes_on_the_results": {"notes": ["The plasma frequency is 3.12 eV in the ab plane and 4.98 along c, with a root mean square of 3.84.", "The resistivity times λ is 39.7 × 10⁻¹⁶ Ω m² in the ab plane and 16.9 along c, with a harmonic mean of 27.4."]}, "run_times": {"this_property": ["r²SCAN single point with band energies, 10 runs (20 atoms, 162 k-points): from 10 s (bands at 45 k-points) to 51 s (bands at 704 k-points) on 16 vCPUs (AMD EPYC), summing to 4.6 min.", "BoltzTraP2, band interpolation and Boltzmann transport, 5 runs (20 atoms, 7 bands): from 3 s (45 irreducible k-points) to 16 s (1,408 irreducible k-points) on 4 vCPUs (Intel Xeon), summing to 37 s.", "Together these used 76 vCPU-minutes."]}}